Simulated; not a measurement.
{"formula": "Y3AgAl3Ge2", "space_group": "P-62m", "property": "Bader charges", "method": {"name": "r²SCAN, with Bader's analysis of the density", "program": "our DFT code", "known_error": "In our tests on over 100 crystals, our DFT code's and VASP's mean charges of an element differed by 0.01 e in the median, and by about 0.3 e at most, in perchlorates, where our DFT code's match a calculation with all the electrons."}, "notes": ["A Bader charge is not an oxidation state: in a salt it's usually smaller, and in an alloy it also counts how the atoms share the space.", "Our own script averages the atoms' charges, and gives any maximum of the density on a bond between two like atoms of a non-metal or metalloid to those atoms.", "Electrons between the atoms, as in an electride, count as an atom's unless the density has a maximum there."], "values": {"mean_charges_e": {"Y": 1.57, "Ag": -2.02, "Al": 0.55, "Ge": -2.16}, "mean_basin_volumes_Å3": {"Y": 16.2, "Ag": 27.3, "Al": 15.7, "Ge": 30.2}}, "structure": {"cell": {"a": 7.042, "c": 4.27}, "sites": [["Y", "3f", 0.4142, 0, 0], ["Ag", "1a", 0, 0, 0], ["Al", "3g", 0.7623, 0, 0.5], ["Ge", "2d", "1/3", "2/3", 0.5]], "relaxed_in": "r²SCAN", "starting_structure": "a calculated one from the Open Quantum Materials Database"}, "ground_state": {"method": "r²SCAN", "program": "our DFT code", "energy_above_hull_meV_per_atom": 0, "magnetic_order": "none"}, "run_times": {"this_property": ["Our DFT code, r²SCAN single point with Bader charges (9 atoms, 588 k-points): 27 s on 4 vCPUs (AMD EPYC)."]}}